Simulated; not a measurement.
{"formula": "Tb3Fe5O12", "space_group": "Ia-3d", "property": "the elastic constants, and the bulk, shear and Young's moduli, in a hybrid", "method": {"name": "small strains in a hybrid, starting from the crystal as relaxed in HSEsol", "program": "dft", "run_in": "HSEsol", "as_run": ["The DFT code strained the relaxed crystal in HSEsol. Its stresses aren't corrected for its coarse k-mesh, since r²SCAN may not hold this insulator's state."], "in_general": "The crystal is strained slightly along each independent direction, in the hybrid that relaxed it and its own magnetic order. Each cell's atoms are relaxed on a coarse k-mesh, and r²SCAN's change of stress on a fine one corrects for that, except in a magnetic or correlated insulator, or where a strain nearly closes r²SCAN's gap. The moduli are Hill's means at 0 K. The DFT code relaxes the crystal and each strained cell's atoms, and gives the stresses. Our own scripts combine them and fit the constants.", "caveats": ["Our PAW files hold the 4f electrons of Tb in the core, as those of a trivalent ion, so its 4f moments and levels are left out unless a method treats that shell by name."]}, "caution": "Some of these results are doubtful; see the notes after them.", "structure": {"cell": {"a": 12.285}, "sites": [["Tb", "24c", 0.125, 0, 0.25], ["Fe", "16a", 0, 0, 0], ["Fe", "24d", 0.375, 0, 0.25], ["O", "96h", 0.0275, 0.0566, 0.6503]], "relaxed_in": "HSEsol", "starting_structure": "a measured one from the Crystallography Open Database"}, "values": {"bulk_modulus_in_GPa": 179, "shear_modulus_in_GPa": 82, "Young's_modulus_in_GPa": 214}, "notes_on_the_results": {"notes": ["The DFT code strained the relaxed crystal in HSEsol. Its stresses aren't corrected for its coarse k-mesh, since r²SCAN may not hold this insulator's state.", "Elastic constants in GPa (atoms relaxed under strains of about 1%): C₁₁ = 292, C₁₂ = 122, C₄₄ = 80.4.", "A polycrystal, by Hill's mean: bulk modulus 179 GPa, shear modulus 82.3 GPa, Young's modulus 214 GPa, Poisson's ratio 0.30."]}, "run_times": {"this_calculation": ["HSEsol relaxation in a fixed cell for the elastic constants, 3 runs (80 atoms, 2 k-points, spin-polarised): from 16 min (6 steps) to 51 min (7 steps) on 32 vCPUs, summing to 90 min."]}}